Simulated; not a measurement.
{"film": "amorphous In–Zn oxide (In:Zn = 1:1)", "defect": "one added H", "method": "Plane-wave PAW DFT in VASP 6.6.1, with the potentials In_d, Ga_d_GW, Zn, O and H, at 450 eV, in a periodic amorphous cell of about 72 metal atoms, made self-consistent at the one k-point (¼, ¼, ¼). Each run begins with a rough one in PBEsol, which in a charged cell gives a BRMIX warning, as it starts from neutral atoms. Every run is a single point at a structure that r²SCAN relaxed in our DFT code, in a cell that a learned potential had quenched. A defect's structure is a minimum from a search about one site. It needn't be the lowest there, nor its charge the stable one. The cell has one defect for about 100 O, and a uniform background cancels any charge. Its O are matched to the perfect film's by the least movement, which also names any vacant site, and a distance from the defect is from the nearest of that site and its H. r²SCAN and LAK are meta-GGAs, and HSE06 is a screened hybrid. A shift is a core electron's binding energy, as XPS sees it, less its element's mean in the perfect cell. An initial-state shift has no hole, and is that of the depth of r²SCAN's 1s level, for the metals too. A shift with the hole comes from the cost in total energy of taking an electron from one atom's O 1s, In 3d, Ga 2p or Zn 2p shell and out of the cell, while the valence electrons relax, without spin, and the atoms and the other core electrons are held. That cost less the 1s level's depth is set against its mean over eight O, or two atoms of that metal, drawn at random from the perfect cell, and the difference is added to the initial-state shift. A defect's cell is aligned with the perfect one on the levels of the half of the atoms that lie furthest from the defect. The atoms described are any hydroxyl's O, the nearest metal to any H on metal and, where electrons are trapped, the nearby metal or pair of metals whose spheres gain most s electrons in r²SCAN. Beside an H, those must also match the metals that hold the electrons in our DFT code. If that leaves no O or no metal, the most changed one is added, which is that within 4 Å whose 1s level the defect moves most, up or down. In, Ga and Zn count as bonded to O within 2.65, 2.35 and 2.5 Å, and to H within 2.45, 2.2 and 2.25, and H to O within 1.3.", "film's_making": "The film is modelled by 7 cubic, periodic and stoichiometric cells of 162 atoms, with no surface and no hydrogen of their own. A learned potential cooled each from a melt, at 10 K/ps from 1,900 to 700 K, at no pressure. 5 more of this film's cells were dropped for beginning to crystallise. r²SCAN relaxed the cells to zero pressure, though a cube keeps a shear stress of about 1 GPa, and aged them: it put a vacancy (neutral, and +2) or a proton at each O, or a hydride beside each metal atom, relaxed, undid that and relaxed again, and kept any form that was over 0.04 eV lower with no O–O or metal–metal bond. A wider search can still find lower ones. A sputtered or ALD film isn't made so, and its structure may differ.", "known_errors": "An initial-state shift can have the wrong sign beside a defect: in our first 450 or so defects, r²SCAN's hole added 0.4 to 1.0 eV at a hydroxyl, and took 0.3 to 1.0 eV from a metal with trapped electrons, 0.2 ± 0.1 from a hydride's metal and 0.1 ± 0.2 from an O beside a vacancy. Beside a charged defect that was alone, with no free carriers, the shifts would be roughly 0.2 eV higher for each positive charge and lower for each negative one, which can be 100% of them, and that isn't added. The few drawn atoms leave the zero of the shifts with a hole unsure by about 0.04 eV, or 8% of a shift of 0.5 eV. In five defects' cells, a cutoff of 600 eV or four k-points moved r²SCAN's shifts by at most 0.01 eV, or 2% of their mean size. Between gases, such shifts were within about 5% of those of PySCF with all electrons, though each metal had only two or three gases. No larger cell was tried, and no second code has repeated a film.", "lab_check": "Against hydroxyls' measured O 1s shifts in eight crystalline hydroxides and oxyhydroxides, r²SCAN's were 14% (0.16 eV) off on average, mostly too small, which passes our bar of 25%. LAK's and HSE06's were 12% off. In amorphous InGaZnO₄, ZnGa₂O₄ and ZnAl₂O₄, seven separations of O 1s from a metal's line, less the same in that metal's own oxide, were 92% (0.23 eV) off in r²SCAN, which misses that bar, though the sources themselves scatter by 0.1 to 0.3 eV. The shifts of metal–metal bonds in GaSe and InSe had the right sign and were 33% too small, but are too few for a test. No shift at a vacancy or a hydride was checked.", "series": "XPS shifts: added H atoms in amorphous In–Zn oxide (In:Zn = 1:1)", "cell": {"name": "cell 2, site 75", "atoms_with_no_defect": "In36 Zn36 O90", "side_Å": 12.77, "film's_density_g/cm³": 6.32}, "charge": "+1", "hydrogen_is": "a hydroxyl", "atoms_within_4_Å_of_the_defect_or_described_below,_by_their_numbers_in_this_cell,_xyz_in_Å": "H 162: 0.00 0.00 0.00; O 113: -0.43 -0.74 0.46; Zn 61: -0.47 2.21 -0.28; O 92: 1.34 1.92 0.28; O 112: -0.64 1.19 -2.00; Zn 64: 2.44 0.36 -0.04; In 17: -0.53 -2.31 -1.07; Zn 46: 0.83 0.10 -2.74; In 20: 0.80 -0.90 2.61; In 18: -2.46 0.35 1.57; O 75: 2.56 -0.87 1.44; O 119: -1.79 2.34 1.10; O 131: 0.87 -1.82 -2.46; Zn 54: -2.47 0.43 -1.97; O 87: 2.57 0.30 -1.96; O 90: -1.07 0.04 3.11; O 114: -2.41 -1.58 -1.82; Zn 45: 1.62 2.29 2.13; O 73: -3.48 0.74 -0.32; O 91: 1.65 -3.52 -0.02; O 83: -0.25 -2.80 2.71; Zn 55: 2.55 -2.41 -1.75; O 115: -1.71 -3.59 0.17", "atoms": [{"line": "O 1s of atom 113", "is": "a hydroxyl's O", "neighbours_(and_how_many_O_each_metal_has)": "In at 2.19 Å (5 O), In at 2.48 Å (6 O), In at 2.56 Å (6 O); H at 0.969 Å", "from_the_defect_Å": 0.97, "in_the_perfect_film": "In at 2.11 Å (5 O), In at 2.30 Å (6 O), In at 2.31 Å (6 O), Zn at 2.45 Å (5 O)", "moved_from_there_Å": 0.28, "initial-state_shift_in_r²SCAN_eV": 1.02, "of_which_the_change_from_the_perfect_film_eV": 1.18, "shift_with_the_hole_eV": {"r²SCAN": 1.69, "LAK": 1.92, "HSE06": 1.72}}, {"line": "Zn 2p of atom 45", "is": "the most changed metal within 4 Å", "neighbours": "O at 1.84, 1.87 and 1.91 Å; nearest metal Zn at 3.02 Å", "from_the_defect_Å": 3.52, "in_the_perfect_film": "O at 1.88, 1.90, 1.93 and 2.30 Å; nearest metal In at 3.01 Å", "moved_from_there_Å": 0.32, "initial-state_shift_in_r²SCAN_eV": 0.72, "of_which_the_change_from_the_perfect_film_eV": 0.38, "shift_with_the_hole_eV": {"r²SCAN": 0.56, "LAK": 0.55, "HSE06": 0.56}}], "other_atoms_within_4_Å": {"columns": "the atom (and its neighbours), its distance from the defect in Å, its initial-state shift in r²SCAN, and the change in that from the perfect film, in eV", "rows": ["Zn 61 (4 O, was 5 O) 2.28 0.04 0.30", "O 92 (InZn3) 2.36 0.02 0.26", "O 112 (InZn3) 2.42 0.35 0.12", "Zn 64 (4 O) 2.47 0.00 0.20", "In 17 (5 O) 2.60 0.37 -0.01", "Zn 46 (4 O) 2.87 -0.29 0.11", "In 20 (6 O) 2.88 0.24 0.13", "In 18 (6 O) 2.94 0.14 0.26", "O 75 (In3Zn) 3.06 0.03 0.09", "O 119 (InZn3) 3.14 0.16 0.18", "O 131 (In2Zn2) 3.18 0.19 0.03", "Zn 54 (4 O) 3.19 -0.07 0.03", "O 87 (Zn4) 3.24 -0.21 0.07", "O 90 (In2Zn2) 3.29 0.00 0.14", "O 114 (In3Zn) 3.41 0.28 0.00", "O 73 (InZn3) 3.57 0.18 0.12", "O 91 (In3Zn) 3.88 0.18 0.05", "O 83 (In4) 3.91 -0.10 -0.03", "Zn 55 (4 O) 3.92 0.43 0.09", "O 115 (In4) 3.98 0.42 0.01"]}, "initial-state_shifts_in_r²SCAN_of_the_cell's_89_O_other_than_a_hydroxyl's": {"mean_change_from_the_perfect_film_of_the_12_within_4_Å_eV": 0.09, "greatest_eV": {"here": 0.7, "at_the_same_sites_in_the_perfect_film": 0.64}, "number_over_+0.8_eV": {"here": 0, "at_the_same_sites_in_the_perfect_film": 0}}, "rough_addition_to_the_shifts_beside_the_defect_if_it_were_alone,_with_no_background_or_free_carriers,_as_a_point_charge_in_the_film's_calculated_static_permittivity_eV": 0.18, "mean_seconds_for_one_hole_on_16_vCPUs,_with_the_last_two_starting_from_r²SCAN's_orbitals": {"the start in PBEsol": 197, "r²SCAN": 504, "LAK": 464, "HSE06": 2084}, "run_times": ["r²SCAN ground state, with core levels and field gradients, in VASP, 2 runs (162 to 163 atoms): 831 to 1,083 s each on 16 vCPUs (AMD EPYC).", "single points with a core hole in r²SCAN, then LAK, then HSE06, in VASP, 2 runs (163 atoms): 3,150 to 3,350 s each on 16 vCPUs (AMD EPYC, Intel Xeon).", "LAK ground state, with core levels and field gradients, in VASP (163 atoms): 833 s on 16 vCPUs (AMD EPYC).", "HSE06 ground state, with core levels and field gradients, in VASP (163 atoms): 2,149 s on 16 vCPUs (AMD EPYC)."]}